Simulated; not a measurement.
{"step": "CCHCHCHCCHCH2CO* → CCHCHCHCCCH2CO* + H*", "face": "Rh(211)", "about": "Part of a network of reactions for the thermal atomic layer deposition of Rh on itself. The slab was cut from the crystal at rev-vdW-DF2's lattice (a = 3.811 Å), and is 8.4 Å thick, with its lowest 50% of atoms held. It has (111) terraces three atoms wide, between (100) steps. In rev-vdW-DF2's tests of this slab with Cl, CO and an adatom, a finer k-mesh than the energies' moved an energy of adsorption by up to 0.02 eV (1.3%), a wider cell (where the site was the same) by 0.006 eV (0.4%), and more held layers by 0.03 eV (1.7%), where the percentages are of those energies' mean size. The clean slab has no moment in rev-vdW-DF2, but r²SCAN+rVV10 has a magnetic state that is 2 meV an atom lower, which isn't used.", "method": "Plane-wave PAW DFT in our DFT code. rev-vdW-DF2 made the structures and vibrations, from starts that learned potentials proposed, and r²SCAN+rVV10, optB88-vdW and RPBE are single points on those structures. optB88-vdW is close kin to rev-vdW-DF2, so their agreement shows little, and RPBE has no dispersion, so it binds large fragments too weakly. A star marks what is adsorbed. Each fragment is alone in its cell on a clean face, where a film that grows is crowded and rough. Energies are electronic, with no zero-point energy unless they say so. The slab is Rh72, with its lowest 36 atoms held, in a cell of 1.07 nm² by 25 Å, with a dipole correction. Its k-mesh is 2×2 shifted for structures and 3×3 for energies, which are extrapolated from a Gaussian smearing of 0.2 eV. Each energy had a search for lower electronic states. rev-vdW-DF2's also tested for a magnet, and the other methods have spin only where it found one. Wavenumbers are with the slab held still, so by the reduced mass the stretch of a bond to one of its atoms is too low, by up to about half where that atom is much the lighter. Reactants and products are each at their lowest found, and apart, from runs that aren't among those timed here. Atoms count as bonded within 1.22 times the sum of their covalent radii plus 0.1 Å, and hollows of different stacking aren't told apart.", "search": "The learned potential PET-MAD began 18 scans and 40 guesses with the bonds half made, and refined the lowest, which it also tried at 24 other places. Another learned potential climbed from 32 copies of the lowest tops. DFT tried 1 of the lowest paths, and a lower one may exist. Moves between sites and conformers are taken to be faster than the step. One calculator jumped between all these structures, which is the likely cause of any warning on its trajectory's energy.", "known_errors": ["Against 15 barriers of small molecules on Ru, Rh, Ir and NiAl, derived from measurements (three are those of functionals that match molecular beams, one of them RPBE), the mean absolute error was 0.41 eV (46% of the mean size) in rev-vdW-DF2, 0.50 (55%) in r²SCAN+rVV10, 0.35 (39%) in optB88-vdW and 0.16 (18%) in RPBE. On average rev-vdW-DF2 put the 7 from the gas 0.56 eV (77%) too low, the 5 splittings on the surface 0.29 eV (31%) too low and the 3 recombinations 0.28 eV (22%) too high. In rev-vdW-DF2, 29 differences between them of over 0.2 eV (0.87 on average) were 58% off, and 86% had the right sign. So rev-vdW-DF2 missed our pass mark (0.2 eV and 25%, with differences under 50% off and 85% right in sign). RPBE met it. Trends between faces are barely tested. No measured case had a halogen, a precursor or a large ligand, or was on Mo or a silicide.", "A random 162 steps were searched again on PET-MAD alone, about three times as hard and from another seed. In rev-vdW-DF2 its top was over 0.1 eV lower (about 14% of a typical barrier) in 24, and that much higher in 11. Only 10 of the lower ones were converged saddles that lead to the products, and those were at most 0.5 eV lower.", "As a test of the program alone, VASP made r²SCAN+rVV10 single points on the same structures for 1099 steps of smaller fragments without spin. Its barriers differed from our DFT code's by a mean 0.004 eV (0.6% of their mean size), and by at most 0.03."], "outcome": "The top is a saddle that was converged on DFT's forces, with a negative curvature along its mode. DFT relaxations from its two sides gave the structures before and after it. Those could stop at 0.05 eV/Å, so either may be a shelf and no true minimum.", "top_above_the_reactants_eV": {"rev-vdW-DF2": 0.56, "r²SCAN+rVV10": 0.52, "optB88-vdW": 0.62, "RPBE": 0.67, "range": "0.15 eV, 25% of their mean size (0.10 eV without RPBE)"}, "reaction_energy_eV": {"rev-vdW-DF2": -0.1, "r²SCAN+rVV10": -0.23, "optB88-vdW": -0.02, "RPBE": -0.02, "range": "0.21 eV, of values near zero (0.21 eV without RPBE)", "signs": "too near zero to tell"}, "rates": {"about": "By transition-state theory, at kT/h over the highest in free energy of the top and the two sides, with no tunnelling, diffusion or count of equivalent paths. Where two fragments meet, a constant is per site, and is to be multiplied by both coverages. The adsorbate's atoms vibrate harmonically on a rigid slab, with imaginary modes and those under 50 cm⁻¹ raised to that, which understates the entropy of what is loosely bound.", "°C": [200, 300, 400], "forward": {"rev-vdW-DF2_zero_point_change_to_the_top_eV": -0.15, "rev-vdW-DF2_prefactor_over_the_top_at_300_°C_per_s": "1.3e+13", "log10_rate_constant_per_s": {"rev-vdW-DF2": [8.6, 9.5, 10.1], "r²SCAN+rVV10": [9.1, 9.9, 10.4], "optB88-vdW": [7.9, 8.9, 9.6], "RPBE": [7.5, 8.5, 9.3], "range": [1.6, 1.4, 1.1], "range_without_RPBE": [1.2, 1.0, 0.8]}}, "backward": {"rev-vdW-DF2_zero_point_change_to_the_top_eV": -0.02, "rev-vdW-DF2_prefactor_over_the_top_at_300_°C_per_s": "5.0e+12", "log10_rate_constant_per_s": {"rev-vdW-DF2": [5.8, 7.0, 7.9], "r²SCAN+rVV10": [4.9, 6.3, 7.3], "optB88-vdW": [6.0, 7.2, 8.0], "RPBE": [5.6, 6.9, 7.7], "range": [1.1, 0.9, 0.7], "range_without_RPBE": [1.1, 0.9, 0.7]}}}, "in_rev-vdW-DF2": {"apart": {"CCHCHCHCCHCH2CO*": "C to 3 Rh; C to 1 Rh (×4); C to 2 Rh (×2); O to 1 Rh", "CCHCHCHCCCH2CO*": "C to 3 Rh; C to 1 Rh (×3); C to 2 Rh (×3); O to 1 Rh", "H*": "H to 2 Rh"}, "along_the_path": {"before": {"eV_against_the_top_on_the_structures_mesh": -0.12, "parting_C9–H10_Å": 1.2, "bonded": "C to 3 Rh (×2); C to 1 Rh (×3); C to 2 Rh (×2); H to 1 Rh; O to 1 Rh"}, "top": {"eV_against_the_top_on_the_structures_mesh": 0.0, "parting_C9–H10_Å": 1.52, "bonded": "C to 3 Rh; C to 1 Rh (×3); C to 2 Rh (×3); H to 1 Rh; O to 1 Rh"}, "after": {"eV_against_the_top_on_the_structures_mesh": -0.79, "parting_C9–H10_Å": 2.72, "bonded": "C to 3 Rh; C to 1 Rh (×3); C to 2 Rh (×3); H to 2 Rh; O to 1 Rh"}}, "at_the_top": {"bonds_to_the_slab_Å": {"C1–Rh(s)": [1.98, 2.0, 2.02], "C2–Rh(s)": [2.33], "C4–Rh(s)": [2.26], "C6–Rh(s)": [2.17], "C8–Rh(s)": [2.01, 2.13], "C9–Rh(s)": [2.1, 2.16], "H10–Rh(s)": [1.63], "C14–Rh(s)": [2.08, 2.12], "O15–Rh(s)": [2.13]}, "own_bonds_Å": {"C1–C2": 1.44, "C2–C4": 1.44, "C4–C6": 1.45, "C6–C8": 1.43, "C8–C9": 1.47, "C9–C11": 1.53, "C11–C14": 1.53, "C14–O15": 1.29}, "bader_charge_e": -1.07, "bader_charges_e": {"C1": -0.33, "C2": -0.06, "C4": -0.06, "C6": -0.07, "C8": -0.18, "C9": -0.16, "C11": 0.05, "C14": 0.56, "O15": -1.02}, "work_function_eV": {"clean": 5.15, "with_it": 4.64}, "d_band_centre_of_the_bonded_atoms_when_clean_eV": -1.77, "largest_move_of_a_slab_atom_Å": 0.18, "wavenumbers_cm-1": "758i 164 176 207 246 263 272 297 319 320 354 377 412 451 485 512 523 541 626 636 724 757 814 851 875 904 935 967 1051 1099 1157 1212 1219 1237 1278 1340 1375 1391 1398 1817 2886 2951 2981 2999 3035", "structure_Å": "C1 0.00 0.00 0.22; C2 -0.60 -0.87 1.20; H3 0.12 -1.51 1.73; C4 -1.92 -0.87 1.76; H5 -2.00 -1.48 2.67; C6 -3.03 0.06 1.63; H7 -3.66 0.11 2.53; C8 -3.38 0.97 0.59; C9 -4.46 1.97 0.69; H10 -5.59 1.35 1.51; C11 -4.28 3.14 1.66; H12 -3.78 2.81 2.59; H13 -5.25 3.58 1.92; C14 -3.43 4.22 0.99; O15 -2.80 5.08 1.72; Rh(s) -0.62 -0.83 -1.48; Rh(s) -0.25 1.79 -0.59; Rh(s) 1.84 0.01 -0.62; Rh(s) -1.97 -2.43 0.13; Rh(s) -4.18 -0.93 0.07; Rh(s) -2.68 0.94 -1.30; Rh(s) -4.77 2.60 -1.29; Rh(s) -6.22 0.87 0.08; Rh(s) -2.30 3.52 -0.62; Rh(s) -4.41 5.19 -0.61; Rh(s) -1.92 6.06 0.05"}}, "run_times": ["a search for a fragment's poses with the learned potential PET-MAD (87 atoms): 1,372 s on 16 vCPUs (Intel Xeon).", "a search for a step's saddles with the learned potential PET-MAD (87 atoms): 881 s on 16 vCPUs (Intel Xeon).", "rev-vdW-DF2 search for a saddle and its ends in our DFT code, with the learned potential PET-MAD choosing the steps (87 atoms): 511 s on 16 vCPUs (AMD EPYC).", "rev-vdW-DF2 relaxation of a slab in our DFT code (72 atoms): 34 s on 16 vCPUs (AMD EPYC).", "rev-vdW-DF2 single point on a slab in our DFT code, with a search for lower electronic states, 3 runs (72 to 87 atoms): 25 to 363 s each on 16 vCPUs (AMD EPYC).", "r²SCAN+rVV10 single point on a slab in our DFT code, with a search for lower electronic states, 2 runs (72 to 87 atoms): 122 to 263 s each on 16 vCPUs (AMD EPYC).", "optB88-vdW single point on a slab in our DFT code, with a search for lower electronic states, 2 runs (72 to 87 atoms): 38 to 55 s each on 16 vCPUs (AMD EPYC).", "RPBE single point on a slab in our DFT code, with a search for lower electronic states, 2 runs (72 to 87 atoms): 29 to 67 s each on 16 vCPUs (AMD EPYC, Intel Xeon).", "searches for saddles and their ends with a learned potential, and not DFT (87 atoms): 22 s on one shared H100.", "rev-vdW-DF2 force constants of an adsorbate by finite differences in our DFT code, 3 runs (87 atoms): 592 to 1,490 s each on 16 vCPUs (AMD EPYC, Intel Xeon)."]}